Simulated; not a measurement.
{"formula": "PbAl2Si2O8", "space_group": "C2/c", "property": "band gap under pressure", "method": {"name": "r²SCAN, from cells of slightly less and more volume with the shape and atoms relaxed, at 0 K", "program": "dft", "known_error": "In our tests of r²SCAN on nine mostly stiff crystals without moments, the gap's dE/d ln V was on average 1.0 eV from the measured one and its dE/dP 7 meV per GPa, though a soft crystal's error per GPa can be many times that."}, "notes": ["The slopes leave out spin–orbit coupling, which can change them.", "The remaining notes are on the crystal's structure and ground state.", "The gap in r²SCAN is typically 20 to 30% too narrow, by our tests.", "With spin–orbit coupling a gap in r²SCAN is usually too narrow, so it needn't be nearer the real one than the gap without."], "caution": "The crystal's structure or ground state is in some doubt; see the notes after the results.", "structure": {"cell": {"a": 13.255, "b": 13.115, "c": 8.39, "beta": 100.33}, "sites": [["Pb", "8f", 0.1738, 0.2421, 0.1927], ["Al", "8f", 0.077, 0.3696, 0.5223], ["Al", "8f", 0.1328, 0.0709, 0.8863], ["Si", "8f", 0.0737, 0.1365, 0.5096], ["Si", "8f", 0.1403, 0.4244, 0.9001], ["O", "8f", 0.051, 0.1308, 1.0037], ["O", "8f", 0.0567, 0.3709, 0.9946], ["O", "8f", 0.1009, 0.2491, 0.4446], ["O", "8f", 0.1154, 0.0596, 0.3861], ["O", "8f", 0.1263, 0.4541, 0.3972], ["O", "8f", 0.1278, 0.121, 0.6951], ["O", "8f", 0.1393, 0.3775, 0.7222], ["O", "8f", 0.2498, 0.3842, 0.0048]], "relaxed_in": "r²SCAN", "starting_structure": "a calculated one from the Materials Project"}, "values": {"gap_slope_with_pressure_meV_per_GPa": 66.3, "gap_slope_with_log_volume_eV": -4.93, "least_direct_gap_slope_with_log_volume_eV": -4.87, "hydrostatic_bulk_modulus_GPa": 74.4}, "measured": ["Measured: bulk modulus 76.4 GPa (monoclinic feldspar, single crystal, 300 K, single-crystal XRD in diamond-anvil cell)."], "ground_state": {"method": "r²SCAN", "program": "dft", "energy_above_hull_meV_per_atom": 0, "band_gap_eV": 4.95, "band_gap_with_spin_orbit_eV": 4.4, "magnetic_order": "none"}, "notes_on_the_results": {"notes": ["With 2% less and more volume (steps of 0.02 in ln V), and the shape and atoms relaxed, the pressure changes by +1.56 and −1.41 GPa, which is a bulk modulus of 74.4 GPa. Each 1% of volume changes a by 0.50%, b by 0.27% and c by 0.29%, and the angles too.", "The r²SCAN gap changes by +102 meV when squeezed and by −95 meV when stretched, so dE/d ln V is −4.93 eV and dE/dP is 66.3 meV per GPa.", "The least direct gap changes by +100 meV when squeezed and by −95 meV when stretched, so its dE/d ln V is −4.87 eV and its dE/dP is 65.4 meV per GPa.", "The remaining notes are on the crystal's structure and ground state.", "The ground state's band edges weren't searched for again with spin–orbit coupling, so its gap with that may be too wide."]}, "run_times": {"this_property": ["r²SCAN relaxation in a fixed cell, 7 runs (52 atoms, 60 k-points): from 27 s (2 steps) to 1.7 min (4 steps) on 16 vCPUs (AMD EPYC), summing to 7.2 min.", "r²SCAN single point with band energies, 3 runs (52 atoms, 18 k-points): from 21 s (bands at 42 k-points) to 23 s (bands at 41 k-points) on 16 vCPUs (AMD EPYC), summing to 66 s.", "Together these used 2.2 vCPU-hours."]}}